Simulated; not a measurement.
{"formula": "Fr2TlPdF6", "space_group": "Fm-3m", "property": "refractive index and optical absorption", "method": {"name": "r²SCAN by independent particles, moved to HSE06's gap, without excitons, local fields, phonons or spin–orbit coupling", "program": "dft", "known_error": "We have no test on magnets, and in our tests on 54 other crystals with direct gaps over 1.2 eV, it missed the refractive index measured below the gap by 3% on average."}, "notes": ["Spin–orbit coupling, which is left out, may change the gap and this spectrum.", "The onsets share the error of HSE06's gap. In our one test on a magnet of a 4d or 5d metal HSE06's gap was about 2 eV wider than the measured one, and in 44 magnetic insulators of 3d metals it missed by 0.7 eV on average.", "The remaining notes are on the crystal's structure and ground state.", "Nearly all the compounds of Fr from which the hull is built are copies of like elements' compounds, so a missing competing phase is likelier than usual.", "r²SCAN can choose the wrong magnetic order, or give one to a crystal that really has none."], "caution": "Some of these results are doubtful; see the notes after them.", "values": {"refractive_index_at_long_wavelengths": 1.95, "electronic_permittivity": 3.8, "refractive_index_at_589_nm": 2.03, "abbe_number": null, "onset_of_direct_absorption_at_1_per_μm_eV": 1.82, "onset_above_band_gap_eV": 0.2, "onset_of_direct_absorption_at_10_per_μm_eV": 2.01, "direct_absorption_at_589_nm_per_μm": 12, "efficiency_of_an_ideal_solar_cell_0.5_μm_thick_by_direct_absorption_percent": 22.9}, "structure": {"cell": {"a": 9.345}, "sites": [["Fr", "8c", 0.25, 0.25, 0.25], ["Tl", "4a", 0, 0, 0], ["Pd", "4b", 0.5, 0.5, 0.5], ["F", "24e", 0.2804, 0, 0]], "relaxed_in": "r²SCAN", "starting_structure": "a guess, made by putting other elements into another crystal's structure, with its cell estimated from like compounds, by learned potentials and a fit to DFT's volumes"}, "ground_state": {"method": "r²SCAN", "program": "dft", "energy_above_hull_meV_per_atom": 18, "magnetic_order": "antiferromagnetic", "kind_of_order_is_decided_in_this_method": false}, "notes_on_the_results": {"notes": ["Every transition is moved up by 1.33 eV, which makes the least direct gap 1.82 eV, as in HSE06. The band gap in HSE06 is 1.62 eV, and without phonons nothing is absorbed between the two.", "The transition across r²SCAN's least direct gap is weak: its Kane energy 2|p|²/m is 0.19 eV, as a mean over polarisations. The first transition at that point whose mean Kane energy is 1 eV or more lies 2.60 eV higher.", "Some polarisation reaches 1 per μm at 1.82 eV, and at 2.02 eV all of them do, a spread of 0.20 eV.", "Up to 9 eV, the mean ε₂, smoothed by 0.1 eV, has peaks of 2.0 at 2.1 eV, 3.9 at 4.0 eV and 2.2 at 7.5 eV.", "Light of 589 nm lies above the direct gap, so the index there is the real part of a complex one, which we haven't tested and which can change fast with the wavelength. The mean index doesn't rise from 656 nm to 486, where it is 2.39 and 1.83, so it has no Abbe number.", "Sunlight (AM1.5G) offers 24.8 mA/cm² above the band gap of 1.62 eV, of which a film 500 nm thick on a mirror, with no reflection at its front, absorbs 18.9 by direct transitions. With only the radiative loss of a perfect absorber with that gap, a film's efficiency would be 22.9%. That is as uncertain as the absorption near the edge.", "The shift exceeds the gap that it corrects, so the strength of the absorption near the edge is uncertain. Where that absorption is strong, the index is uncertain too, even at long wavelengths. In a magnet one shift for all transitions is crude, and those within an ion's own shell, which colour many such crystals, are missing. Its magnetic order, with its orbitals, has less symmetry than the given structure, and so adds to any difference between polarisations. Domains, or warmth, would average that part out. With Tl, spin–orbit coupling could lower the edge by anything from almost nothing to about 1.2 eV, and no value from this spectrum is corrected for that. If p, d or f levels of Tl form a band edge, spin–orbit coupling mixes them, which can brighten a weak or forbidden transition, though not one that parity forbids, and can shrink the spread between polarisations.", "The order of its spins splits polarisations that the given structure makes alike, so the spread of the onsets is unsure, and the birefringence may owe something to that order.", "The remaining notes are on the crystal's structure and ground state.", "The magnetic order is undecided, since the lowest states are too close to rank with confidence.", "A distortion to a lower symmetry strains the crystal by up to 2.4% and shifts atoms by up to 0.09 Å, which is averaged out in the structure that is given.", "Without a U, the gap in r²SCAN of a compound with moments on an open d shell can be several times too narrow."]}, "run_times": {"this_property": ["HSE06 single point with band energies (20 atoms, 8 k-points, bands at 4 k-points, spin-polarised): 29 s on 32 vCPUs (Intel Xeon).", "r²SCAN single point with independent-particle optics, 2 runs (20 atoms, 108 k-points, spin-polarised): 57 s (1 k-point for the optics, 35 empty bands) and 20 min (88 empty bands, k·p interpolation between the k-points) on 16 vCPUs (Intel Xeon).", "Together these used 5.8 vCPU-hours."]}}